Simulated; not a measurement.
{"formula": "Sr2La2Cu3FeO10", "space_group": "Pbam", "property": "magnetic ground state among collinear orders", "method": {"name": "r²SCAN+U (U = 3 eV on Cu and 2.5 eV on Fe)", "program": "dft", "known_error": "On oxides and halides with a U in our tests, it told rightly whether a magnet has a net moment or is an antiferromagnet in 158 of 184, missed measured ordered moments by 0.3 μB on average, and gave an order to 10 of 11 that really have none. Its competing phases and elements may have used any of our builds. Put on one zero, their energies agreed within 0.13 meV per atom in nine of ten, but about one magnetic run in fifty ended in another state."}, "notes": ["The moments are spins alone, and a site's is that within a sphere whose radius is about 0.4 of its atom's shortest bond.", "A label such as Cu2 counts that element's sites, in the structure's order."], "caution": "Some of these results are doubtful; see the notes after them.", "structure": {"cell": {"a": 10.768, "b": 10.767, "c": 3.897}, "sites": [["Sr", "4g", 0.0252, 0.2537, 0], ["La", "4g", 0.2421, 0.5296, 0], ["Cu", "2b", 0, 0, 0.5], ["Cu", "4h", 0.2239, 0.7776, 0.5], ["Fe", "2d", 0, 0.5, 0.5], ["O", "2a", 0, 0, 0], ["O", "2c", 0, 0.5, 0], ["O", "4g", 0.2226, 0.7816, 0], ["O", "4h", 0.1026, 0.6523, 0.5], ["O", "4h", 0.1284, 0.1136, 0.5], ["O", "4h", 0.1603, 0.4076, 0.5]], "relaxed_in": "r²SCAN+U (U = 3 eV on Cu and 2.5 eV on Fe)", "starting_structure": "a calculated one from the Materials Project"}, "values": {"magnetic_order": "antiferromagnetic", "kind_of_order_is_decided_in_this_method": true, "net_moment_μB_per_formula_unit": 0.0, "site_moments_μB": {"Cu2": [0.42, -0.42], "Fe": [3.82, -3.82], "O4": [0.05, -0.05], "O6": [0.05, -0.05]}, "list_of_orders": [{"order": "the ground state's order (spins opposed in all of the Fe–Fe pairs at 3.91 Å and none at 7.60 Å)", "energy_meV_per_magnetic_atom": -212}, {"order": "spins opposed in all of the Fe–Fe pairs at 3.91 Å and all at 7.60 Å", "energy_meV_per_magnetic_atom": -202}, {"order": "spins opposed in none of the Fe–Fe pairs at 3.91 Å and all at 7.60 Å", "energy_meV_per_magnetic_atom": -96}, {"order": "parallel spins on Fe with Cu2 opposed", "energy_meV_per_magnetic_atom": -76}, {"order": "parallel spins (0.2 μB on only 2/3 of the Cu)", "energy_meV_per_magnetic_atom": 0}]}, "ground_state": {"method": "r²SCAN+U", "program": "dft", "energy_above_hull_meV_per_atom": 5}, "notes_on_the_results": {"notes": ["By their coarse meshes of k-points, the list's energies can be several meV off.", "Spins are opposed in all of the Fe–Fe pairs at 3.90 Å. The spins form alternating (001) layers, 3.9 Å apart. The pairs that O bridges at over 140° are Cu–O–Fe at 3.82 Å (162°) and 3.84 Å (170°), all opposed; Cu–O–Cu at 3.90 Å (177°), all opposed; and Fe–O–Fe at 3.90 Å (180°), all opposed.", "This is the lowest state found from 12 collinear starts. The list's distances and energies, per Fe, are from rougher runs with fewer k-points, on the structure relaxed from parallel spins. With the two compared states relaxed and with the full k-points, this state lies 136 meV per Fe below the state whose large Fe spins are parallel. The list leaves out further states, from −103 up.", "The electrons with a U may settle in several states, and this is the lowest that a search found in this cell.", "The crystal comes out as a metal with its U, which suits insulators: a U favours moments, and an order of charges or orbitals that would open a gap can be missed."]}}